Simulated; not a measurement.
{"formula": "Y2RuRhAl", "space_group": "Imm2", "property": "Mössbauer parameters", "of": {"nucleus": "99Ru"}, "method": {"name": "r²SCAN", "program": "dft", "known_error": "In our tests its isomer shifts missed 11 measured ones by 0.06 mm/s on average, of a range of 1.9."}, "notes": ["The parameters are for atoms at rest. Velocities are for the γ ray of 89.4 keV. The coupling is eQVzz, for the excited level's tabulated quadrupole moment Q of +231 mb (Stone, IAEA, INDC(NDS)-0833, 2021).", "The isomer shift is against Ru metal, from the density at the nucleus by a straight line that is fitted to the measured shifts of 11 sites. Four of those are complex ions, which we calculated in salts of our own choice. We haven't compared this nucleus's calculated couplings with measured ones."], "values": {"sites": {"Ru": {"isomer_shift_mm_per_s": 0.0, "quadrupole_coupling_mm_per_s": -1.13, "Vzz_1e21_V_per_m2": -14.6, "asymmetry": 0.39, "Vzz_axis": "along c"}}}, "structure": {"cell": {"a": 3.997, "b": 8.487, "c": 5.902}, "sites": [["Y", "4d", 0, 0.2994, 0], ["Ru", "2a", 0, 0, 0.2628], ["Rh", "2a", 0, 0, 0.7447], ["Al", "2b", 0, 0.5, 0.5076]], "relaxed_in": "r²SCAN", "starting_structure": "a calculated one from the Open Quantum Materials Database"}, "ground_state": {"method": "r²SCAN", "program": "dft", "energy_above_hull_meV_per_atom": 0, "magnetic_order": "none"}, "notes_on_the_results": {"notes": ["By Löwdin's projections, Ru's d orbitals hold 7.65 electrons, and dxy + dx²−y² − (dxz + dyz)/2 − dz² is +0.07, with z along the axis of Vzz. These counts move charge from anions to cations, so they compare only between sites with like neighbours, and to about 0.03 electron. A positive imbalance makes Vzz more positive, but uneven p orbitals, which aren't counted, often outweigh it."]}, "run_times": {"this_property": ["r²SCAN single point with electric field gradients (5 atoms, 4,608 k-points): 22 s on 16 vCPUs (AMD EPYC).", "r²SCAN single point with electric field gradients (5 atoms, 1,944 k-points): 34 s on 4 vCPUs (AMD EPYC).", "r²SCAN single point (5 atoms, 864 k-points): 27 s on 4 vCPUs (AMD EPYC).", "Together these used 9.9 vCPU-minutes."]}}